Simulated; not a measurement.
{"formula": "SrMn3(CO3)4", "space_group": "R32", "property": "altermagnetism and spin splitting", "method": {"name": "r²SCAN+U (U = 1.7 eV on Mn)", "program": "dft", "known_error": "Its classing of a given order agreed with a second analysis for all 137 antiferromagnets in our tests, so it is as sure as the calculated order and structure."}, "notes": ["These values belong to the calculated collinear order, which may well not be the real one, and another order would have others.", "The remaining notes are on the crystal's structure and ground state.", "In our tests on oxides of divalent Mn or Ni, the gap in r²SCAN with a U was mostly too narrow, by up to 1.8 eV.", "r²SCAN+U can choose the wrong magnetic order, or give one to a crystal that really has none."], "values": {"is_altermagnet": false, "largest_spin_moment_within_a_sphere_μB": 4.24}, "structure": {"cell": {"a": 9.816, "c": 8.2}, "sites": [["Sr", "3a", 0, 0, 0], ["Mn", "9d", 0.5389, 0, 0], ["C", "3b", 0, 0, 0.5], ["C", "9e", 0.4577, 0, 0.5], ["O", "9e", 0.5896, 0, 0.5], ["O", "9e", 0.8688, 0, 0.5], ["O", "18f", 0.0043, 0.207, 0.1828]], "relaxed_in": "r²SCAN+U (U = 1.7 eV on Mn)", "starting_structure": "a calculated one from the Alexandria database"}, "ground_state": {"method": "r²SCAN+U", "program": "dft", "energy_above_hull_meV_per_atom": 20, "magnetic_order": "antiferromagnetic"}, "notes_on_the_results": {"notes": ["In the calculated order, spins are parallel out to 3.49 Å, and opposed in 2/3 of the Mn–Mn pairs at 4.44 Å and in 2/3 at 4.95 Å. The real crystal's pattern can be another.", "It isn't an altermagnet, since a translation takes one spin's atoms to the other's, which makes the two spins' bands the same at every k-point. None of the orders that were searched is one."]}}